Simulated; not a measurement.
{"formula": "BaSr2V2O8", "space_group": "R-3m", "property": "effective masses", "method": {"name": "r²SCAN without spin–orbit coupling or phonons, as the bare bands' conductivity masses, averaged over each edge's carriers at 300 K", "program": "The DFT code and BoltzTraP2 26.3.1", "known_error": "We have no test on bands as narrow as its holes', whose masses depend strongly on the functional, and whose real carriers often hop as small polarons, while in our tests the electrons' masses of 12 semiconductors were 8% off HSE06's."}, "notes": ["A carrier's mass is the harmonic mean over directions.", "The distance to the next band is the least at one k-point, among the states within 0.1 eV of the edge.", "Coordinates of k are in the reciprocal axes of the conventional cell.", "The remaining notes are on the crystal's structure and ground state.", "In our tests on thirteen oxides of pentavalent V, the gap in r²SCAN was from 13% narrower than the measured one to 30% wider, and more often wider."], "values": {"electron_mass_mₑ": 2.9, "electron_masses_by_direction_mₑ": {"in the ab plane": 3.0, "along c": 2.6}, "electron_density_of_states_mass_mₑ": 5.4, "effective_density_of_conduction_states_at_300_K_per_cm3": 3.2e+20, "conduction_bottom_at": "zone-boundary point k = (0.5, 0, 0.5)", "distance_to_the_next_conduction_band_eV": 0.21, "hole_mass_mₑ": 4.0, "hole_masses_by_direction_mₑ": {"in the ab plane": 5.5, "along c": 2.5}, "hole_density_of_states_mass_mₑ": 8.5, "effective_density_of_valence_states_at_300_K_per_cm3": 6.3e+20, "valence_top_at": "zone-boundary point k = (0, 0, 1.5)", "distance_to_the_next_valence_band_eV": 0.0}, "structure": {"cell": {"a": 5.651, "c": 20.487}, "sites": [["Ba", "3a", 0, 0, 0], ["Sr", "6c", 0, 0, 0.2036], ["V", "6c", 0, 0, 0.4091], ["O", "6c", 0, 0, 0.3258], ["O", "18h", 0.164, 0.836, 0.562]], "relaxed_in": "r²SCAN", "starting_structure": "a calculated one, made by putting other elements into a structure from the Materials Project or the Crystallography Open Database and relaxing it with the learned potential PET-OMat"}, "ground_state": {"method": "r²SCAN", "program": "dft", "energy_above_hull_meV_per_atom": 0, "magnetic_order": "none"}, "notes_on_the_results": {"notes": ["Two bands meet at the valence top."]}, "run_times": {"this_property": ["r²SCAN single point with band energies (13 atoms, 4×4×4 k-mesh, bands at 40 k-points): 12 s on 4 vCPUs (AMD EPYC).", "r²SCAN single point with band energies, 4 runs (13 atoms, 4×4×4 k-mesh): from 10 s (bands at 264 k-points) to 15 s (bands at 320 k-points) on 16 vCPUs (AMD EPYC), summing to 54 s.", "BoltzTraP2, band interpolation and Boltzmann transport (13 atoms, 10 bands, 419 irreducible k-points): 7 s on 4 vCPUs (AMD EPYC).", "Together these used 16 vCPU-minutes."]}}